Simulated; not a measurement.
{"formula": "OsO3F2", "space_group": "P2_1/c", "property": "spin–orbit splittings at the band edges", "method": {"name": "r²SCAN with spin–orbit coupling", "program": "dft", "known_error": "In our tests on 11 semiconductors with no atom heavier than tellurium, r²SCAN's split-off energies were typically 5% under the measured ones (in Carrier and Wei, arXiv:cond-mat/0403409), while its gaps are usually too narrow, and its spin splittings have had only one test against measurement (Sakano et al., arXiv:1205.3005)."}, "notes": ["The bands, and so the gap, were made self-consistent with spin–orbit coupling, with no atom moved.", "The crystal has an inversion, which with time reversal keeps every level twofold, so no band's spins are split.", "Coordinates of k are in the reciprocal axes of the conventional cell.", "The remaining notes are on the crystal's structure and ground state.", "The gap in r²SCAN+rVV10 is typically 20 to 30% too narrow, by our tests."], "structure": {"cell": {"a": 5.323, "b": 4.856, "c": 11.942, "beta": 98.97}, "sites": [["Os", "4e", 0.1982, 0.2219, 0.3664], ["O", "4e", 0.2453, 0.096, 0.9878], ["O", "4e", 0.3401, 0.581, 0.9044], ["O", "4e", 0.4033, 0.1305, 0.7903], ["F", "4e", 0.0481, 0.043, 0.2082], ["F", "4e", 0.1305, 0.6069, 0.1134]], "relaxed_in": "r²SCAN+rVV10", "starting_structure": "a calculated one from the Materials Project"}, "values": {"r²SCAN_gap_without_the_coupling_eV": 2.76, "r²SCAN_gap_with_the_coupling_eV": 2.69, "valence_top_at": "near k = (0, 0.21, 0)", "conduction_bottom_at": "zone-boundary point k = (0.5, 0, 0)", "valence_spin_splitting_meV": 0, "valence_spin_splitting_coefficient_α_eV_Å": 0, "conduction_spin_splitting_meV": 0, "conduction_spin_splitting_coefficient_α_eV_Å": 0}, "ground_state": {"method": "r²SCAN+rVV10", "program": "dft", "energy_above_hull_meV_per_atom": 0, "magnetic_order": "none"}, "notes_on_the_results": {"notes": ["Without the coupling, neither edge is a threefold level that lies clear of the other bands, so no split-off energy is given."]}, "run_times": {"this_property": ["r²SCAN single point (24 atoms, 32 k-points): 12 s on 4 vCPUs (AMD EPYC).", "r²SCAN single point (24 atoms, 120 k-points): 11 s on 16 vCPUs (AMD EPYC).", "r²SCAN single point with band energies, 2 runs (24 atoms, 32 k-points): 15 s (bands at 90 k-points) and 15 s (bands at 30 k-points) on 16 vCPUs.", "r²SCAN single point with band energies (24 atoms, 32 k-points, bands at 10 k-points): 14 s on 4 vCPUs (AMD EPYC).", "r²SCAN+SOC single point with band energies (24 atoms, 32 k-points, with a search for the band edges over many further k-points): 19 s on 16 vCPUs (AMD EPYC).", "Together these used 18 vCPU-minutes."]}}